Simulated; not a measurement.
{"series": "Ir(C2H4)(acac)* → Ir(C2H4)* + acac* (acac is acetylacetonate, C5H7O2), on the clean faces of conductors", "what_changes": "the face", "about": "These values are gathered from the members' own records, and the series may have further members that aren't given here. A pair of members is compared in the methods that have both. The methods disagree on it if two put it in opposite orders, each by more than any stated margin, and it's otherwise too close to tell if one is within that margin. Signs are counted likewise. A percentage is null where the mean size is within the margin. Agreement between methods doesn't show that they're right.", "quantities": [{"quantity": "the reaction's energy, in eV", "methods_and_checks": ["Plane-wave PAW DFT. rev-vdW-DF2 made the structures and vibrations, from starts that learned potentials proposed, and r²SCAN+rVV10, optB88-vdW and RPBE are single points on those structures. optB88-vdW is close kin to rev-vdW-DF2, so their agreement shows little, and RPBE has no dispersion, so it binds large fragments too weakly. A star marks what is adsorbed. Each fragment is alone in its cell on a clean face, where a film that grows is crowded and rough. Energies are electronic, with no zero-point energy unless they say so. Against 9 binding energies of H, O and small molecules on Ru, Rh and Ir, derived from measurements, the mean absolute error was 0.33 eV (29% of the mean size) in rev-vdW-DF2, 0.49 (43%) in r²SCAN+rVV10, 0.33 (29%) in optB88-vdW and 0.29 (25%) in RPBE. In rev-vdW-DF2, all of them were too strong. RPBE's error is mostly that of NH₃ and two alkanes, which it binds too weakly or not at all. In rev-vdW-DF2, 7 differences between them of over 0.2 eV (0.61 on average) were 25% off, and 100% had the right sign. So rev-vdW-DF2 missed our pass mark (0.2 eV and 25%, with differences under 50% off and 85% right in sign). Trends between faces are barely tested. No measured case had a halogen, a precursor or a large ligand, or was on Mo or a compound. In all 26 whole reactions that were checked against tabulated enthalpies (of metal halides, carbonyls and RuO₄), all four methods put the way from the gaseous precursor to the film too far uphill, by a mean 1.6 to 1.9 eV a molecule (47% to 57% of the mean size). Their spread doesn't show this error, and how it's shared among the steps is unknown."], "members": [{"member": "Ir(100)", "rev-vdW-DF2": -0.17, "r²SCAN+rVV10": -0.13, "optB88-vdW": -0.18, "RPBE": -0.33}, {"member": "Ir(111)", "rev-vdW-DF2": 0.0, "r²SCAN+rVV10": 0.02, "optB88-vdW": 0.01, "RPBE": -0.22}, {"member": "Ir(211)", "rev-vdW-DF2": -0.61, "r²SCAN+rVV10": -0.59, "optB88-vdW": -0.55, "RPBE": -0.93}], "agreement": {"margin": 0.05, "all methods but RPBE": {"on_each_member's_sign": {"agree": 2, "disagree": 0, "too_close_to_tell": 1}, "on_each_pair's_order": {"agree": 3, "disagree": 0}}, "all methods": {"on_each_member's_sign": {"agree": 2, "disagree": 0, "too_close_to_tell": 1}, "on_each_pair's_order": {"agree": 3, "disagree": 0}}, "r²SCAN+rVV10 against rev-vdW-DF2": {"on_each_member's_sign": {"agree": 2, "disagree": 0, "too_close_to_tell": 1}, "on_each_pair's_order": {"agree": 3, "disagree": 0}, "mean_difference": 0.0267, "mean_absolute_difference_as_percent_of_the_mean_size": 10.3, "mean_absolute_difference_in_changes_between_members_as_percent_of_their_mean_size": 3.3}, "optB88-vdW against rev-vdW-DF2": {"on_each_member's_sign": {"agree": 2, "disagree": 0, "too_close_to_tell": 1}, "on_each_pair's_order": {"agree": 3, "disagree": 0}, "mean_difference": 0.02, "mean_absolute_difference_as_percent_of_the_mean_size": 10.3, "mean_absolute_difference_in_changes_between_members_as_percent_of_their_mean_size": 11.5}, "RPBE against rev-vdW-DF2": {"on_each_member's_sign": {"agree": 2, "disagree": 0, "too_close_to_tell": 1}, "on_each_pair's_order": {"agree": 3, "disagree": 0}, "mean_difference": -0.233, "mean_absolute_difference_as_percent_of_the_mean_size": 89.7, "mean_absolute_difference_in_changes_between_members_as_percent_of_their_mean_size": 26.2}}}, {"quantity": "the barrier, as the rise from the reactants to the highest of them, the top and the products, in eV", "methods_and_checks": ["Plane-wave PAW DFT. rev-vdW-DF2 made the structures and vibrations, from starts that learned potentials proposed, and r²SCAN+rVV10, optB88-vdW and RPBE are single points on those structures. optB88-vdW is close kin to rev-vdW-DF2, so their agreement shows little, and RPBE has no dispersion, so it binds large fragments too weakly. A star marks what is adsorbed. Each fragment is alone in its cell on a clean face, where a film that grows is crowded and rough. Energies are electronic, with no zero-point energy unless they say so. Against 15 barriers of small molecules on Ru, Rh, Ir and NiAl, derived from measurements (three are those of functionals that match molecular beams, one of them RPBE), the mean absolute error was 0.41 eV (46% of the mean size) in rev-vdW-DF2, 0.50 (55%) in r²SCAN+rVV10, 0.35 (39%) in optB88-vdW and 0.16 (18%) in RPBE. On average rev-vdW-DF2 put the 7 from the gas 0.56 eV (77%) too low, the 5 splittings on the surface 0.29 eV (31%) too low and the 3 recombinations 0.28 eV (22%) too high. In rev-vdW-DF2, 29 differences between them of over 0.2 eV (0.87 on average) were 58% off, and 86% had the right sign. So rev-vdW-DF2 missed our pass mark (0.2 eV and 25%, with differences under 50% off and 85% right in sign). RPBE met it. Trends between faces are barely tested. No measured case had a halogen, a precursor or a large ligand, or was on Mo or a silicide. In all 26 whole reactions that were checked against tabulated enthalpies (of metal halides, carbonyls and RuO₄), all four methods put the way from the gaseous precursor to the film too far uphill, by a mean 1.6 to 1.9 eV a molecule (47% to 57% of the mean size). Their spread doesn't show this error, and how it's shared among the steps is unknown."], "members": [{"member": "Ir(100)", "note": "The saddle's mode hardly changes the reacting Ir–O distance, so it's mainly another motion, such as a turn, a slide or an approach to the slab.", "rev-vdW-DF2": 0.25, "r²SCAN+rVV10": 0.28, "optB88-vdW": 0.24, "RPBE": 0.2}, {"member": "Ir(111)", "note": "On the lowest proposed path DFT found no saddle, and its products relaxed straight back to the reactants. The path may rise further, so the barrier is a lower bound for it.", "rev-vdW-DF2": 0.54, "r²SCAN+rVV10": 0.62, "optB88-vdW": 0.45, "RPBE": 0.09}, {"member": "Ir(211)", "rev-vdW-DF2": 0.4, "r²SCAN+rVV10": 0.46, "optB88-vdW": 0.38, "RPBE": 0.23}], "agreement": {"margin": 0.05, "all methods but RPBE": {"on_each_member's_sign": {"agree": 3, "disagree": 0}, "on_each_pair's_order": {"agree": 3, "disagree": 0}}, "all methods": {"on_each_member's_sign": {"agree": 3, "disagree": 0}, "on_each_pair's_order": {"agree": 0, "disagree": 2, "too_close_to_tell": 1}}, "r²SCAN+rVV10 against rev-vdW-DF2": {"on_each_member's_sign": {"agree": 3, "disagree": 0}, "on_each_pair's_order": {"agree": 3, "disagree": 0}, "mean_difference": 0.0567, "mean_absolute_difference_as_percent_of_the_mean_size": 14.3, "mean_absolute_difference_in_changes_between_members_as_percent_of_their_mean_size": 17.2}, "optB88-vdW against rev-vdW-DF2": {"on_each_member's_sign": {"agree": 3, "disagree": 0}, "on_each_pair's_order": {"agree": 3, "disagree": 0}, "mean_difference": -0.04, "mean_absolute_difference_as_percent_of_the_mean_size": 10.1, "mean_absolute_difference_in_changes_between_members_as_percent_of_their_mean_size": 27.6}, "RPBE against rev-vdW-DF2": {"on_each_member's_sign": {"agree": 3, "disagree": 0}, "on_each_pair's_order": {"agree": 0, "disagree": 2, "too_close_to_tell": 1}, "mean_difference": -0.223, "mean_absolute_difference_as_percent_of_the_mean_size": 56.3, "mean_absolute_difference_in_changes_between_members_as_percent_of_their_mean_size": 137.9}}}]}